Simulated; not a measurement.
{"formula": "Ba3SrAu", "space_group": "Cm", "property": "magnetic ground state among collinear orders", "method": {"name": "r²SCAN", "program": "dft", "known_error": "On metals with no moment on V to Ni or in an f shell in our tests, it told rightly whether a magnet has a net moment or is an antiferromagnet in 4 of 7, gave moments to 7 of 18 that have no magnetic order, and made weak magnets' moments several times too large. Its competing phases and elements may have used any of our builds. Put on one zero, their energies agreed within 0.13 meV per atom in nine of ten, but about one magnetic run in fifty ended in another state."}, "notes": ["The moments are spins alone, and a site's is that within a sphere whose radius is about 0.4 of its atom's shortest bond.", "A label such as Ba2 counts that element's sites, in the structure's order.", "The values with spin–orbit coupling rest on a further run, with no atom moved and the spins started along c. All the others leave it out.", "The polarisation is averaged over about 0.1 eV.", "r²SCAN can give a metal moments that are too large, or that the real one lacks, and can choose the wrong order."], "caution": "Some of these results are doubtful; see the notes after them.", "structure": {"cell": {"a": 15.072, "b": 4.393, "c": 16.255, "beta": 108.48}, "sites": [["Ba", "2a", 0, 0, 0], ["Ba", "2a", 0.0112, 0, 0.5967], ["Ba", "2a", 0.2207, 0, 0.4906], ["Ba", "2a", 0.3492, 0, 0.7487], ["Ba", "2a", 0.6434, 0, 0.2335], ["Ba", "2a", 0.6575, 0, 0.8412], ["Sr", "2a", 0.3118, 0, 0.0911], ["Sr", "2a", 0.4355, 0, 0.3412], ["Au", "2a", 0.6879, 0, 0.6416], ["Au", "2a", 0.9629, 0, 0.1974]], "relaxed_in": "r²SCAN", "starting_structure": "a calculated one from the Alexandria database"}, "values": {"magnetic_order": "ferromagnetic", "kind_of_order_is_decided_in_this_method": false, "net_moment_μB_per_formula_unit": 0.27, "magnetisation_T": 0.012, "site_moments_μB": {"Ba2": 0.03, "Ba3": -0.04, "Au1": -0.04}, "spin_polarisation_at_fermi_level_percent": 10, "with_spin_orbit": {"net_spin_moment_μB_per_formula_unit": 0.21}, "without_it_on_the_same_k_points": {"net_spin_moment_μB_per_formula_unit": 0.06}}, "ground_state": {"method": "r²SCAN", "program": "dft", "energy_above_hull_meV_per_atom": 17}, "notes_on_the_results": {"notes": ["By their coarse meshes of k-points, the list's energies can be several meV off.", "The magnetic order is undecided, since a rougher run with opposed spins, which are slight within the atomic spheres, ended near or below parallel spins and wasn't followed up. The values are for the lowest of the other states.", "No state is clearly lower than this one, of those found from nine collinear starts. The list's distances and energies, per Au, are from rougher runs with fewer k-points, on the structure relaxed from parallel spins. With the two compared states relaxed and with the full k-points, the best other state lies 77 meV per Au higher. Most of the moment lies outside the spheres of the atoms that count as magnetic, so these energies aren't couplings between those atoms' spins. One rougher run, whose opposed spins are slight within the atomic spheres, ended 1.1 meV per Au below parallel spins, and isn't counted among the other states. So parallel spins may lead by less or not at all.", "Its states at the Fermi level have no value with spin–orbit coupling, since the ground state and the further runs with it and without it don't all have the same net moment, which may or may not be the coupling's doing."]}}